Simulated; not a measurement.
{"formula": "Ca3Pd9B2As", "space_group": "P-3m1", "property": "optical response and colour of a metal", "method": {"name": "r²SCAN", "program": "dft", "known_error": "In our tests on 21 metals, its reflectance near 633 nm missed the measured one by 4 percentage points in the median, but by 19 to 28 in copper, TiN and AuAl₂, and in an earlier test by 38 in VN."}, "notes": ["The spectrum is that of independent particles, without local fields or spin–orbit coupling. The free electrons' damping isn't calculated, but taken as 0.1 eV. The transitions between bands are smeared by 0.1 eV, and their lifetimes, which would smooth peaks and dips, are left out.", "A reflectance is a flat surface's at normal incidence, and the colour is that of its mirror reflection in daylight. They and ε are means over polarisations. The film is free-standing and has that mean ε, and the sunlight is AM1.5G. The sphere is far smaller than the wavelength, and a value for a range is a mean over photon energy.", "The lowest plasmon is taken as the first energy at which ε₁ rises through zero with an ε₂ under 2, or under 5 if that zero is sharp. The strongest peak of energy loss can lie far higher. Over 8 eV ε₁ often grazes zero, so the plasmon can be many eV wide, and another zero could have counted. Its energy hasn't been tested against measurement."], "structure": {"cell": {"a": 5.834, "c": 8.685}, "sites": [["Ca", "1a", 0, 0, 0], ["Ca", "2d", "1/3", "2/3", 0.376], ["Pd", "3e", 0.5, 0, 0], ["Pd", "6i", 0.1648, 0.8352, 0.7185], ["B", "2d", "1/3", "2/3", 0.8517], ["As", "1b", 0, 0, 0.5]], "relaxed_in": "r²SCAN", "starting_structure": "a calculated one from the Alexandria database"}, "values": {"unscreened_plasma_energy_of_free_electrons_eV": 2.06, "least_unscreened_plasma_energy_over_polarisations_eV": 1.89, "polarisation_of_plasmon_and_onset": "across c", "lowest_plasmon_eV": 11.17, "interband_onset_eV": null, "reflectance_percent": {"450 nm": 47, "550 nm": 55, "633 nm": 52, "650 nm": 52}, "permittivity_at_633_nm": {"ε1": -1.4, "ε2": 16}, "interband_ε2": {"0.5 eV": 73, "0.75 eV": 61, "1 eV": 40, "1.25 eV": 28, "1.5 eV": 18, "2 eV": 16, "3 eV": 8.1, "5 eV": 4.7}, "plasmonic_quality_−ε1/ε2_at_633_nm": 0.09, "colour_CIELAB": {"L*": 78, "a*": -4, "b*": 6, "C*": 7}, "sunlight_absorbed_by_an_opaque_piece_percent": 43, "daylight_through_a_10_nm_film_percent": 30, "width_of_hyperbolic_range_eV": 0.0, "absorption_of_a_small_sphere_in_water_um2_per_um3": {"400 to 700 nm": 23, "700 to 1350 nm": 6.4}, "mean_interband_ε2_from_800_to_2500_nm": 42}, "ground_state": {"method": "r²SCAN", "program": "dft", "energy_above_hull_meV_per_atom": 54, "magnetic_order": "none"}, "notes_on_the_results": {"notes": ["The free electrons' plasma energy is 2.06 eV (2.1 across c and 1.9 along c). The plasmon is given for light polarised across c, where the crystal conducts best. That polarisation's ε₁ first rises through zero at 0.17 eV, but with an ε₂ of 103 that is too damped to count as a plasmon. The lowest zero that is sharp, or has little loss, is the plasmon at 11.17 eV.", "Up to 8 eV, the mean ε₂ of the transitions between bands has a local peak of 74 at 0.5 eV. For light polarised across c, the ε₂ of the transitions between bands is already over 1 at 0.3 eV, the lowest energy that is looked at, so no onset is given. A clear window, in which it stays under 1 just above the plasmon, is looked for only where the plasmon lies under 5 eV.", "At 633 nm, depending on the polarisation, it reflects 53% across c and 50% along c, a contrast of 3 points.", "The absorption of a small sphere of it in water has no strong, clear peak between 0.5 and 5 eV, but rises to 60 μm² per μm³ by 5 eV. The sphere's plasmon needs ε₁ near −3.5 and a small ε₂.", "From 0.56 eV to 0.90 eV, ε₁ is negative for one polarisation and positive for another, and that is the widest of several such stretches. But to count as hyperbolic it has to be larger in size than ε₂ in both, and no such range is 0.05 eV wide. Within that stretch it comes nearest at 0.81 eV, where ε is −12 + 47i across c and 21 + 79i along c."]}, "run_times": {"this_property": ["r²SCAN single point with independent-particle optics (15 atoms, 288 k-points, 243 bands, k·p interpolation between the k-points): 5.0 min on 4 vCPUs (Intel Xeon)."]}}